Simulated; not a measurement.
{"formula": "Li6PS5I", "space_group": "Cc", "property": "vacancy", "of": {"defect": "P vacancy", "charge": 0}, "method": {"name": "r²SCAN supercell, relaxed in a fixed cell", "program": "dft", "known_error": "In 25 pure metals the vacancy's energy was 0.3 eV from the measured one on average and up to 1.1 eV off, and five vacancies other than O's in compounds with a gap were 0.2 to 1.1 eV too low; no alloy or metallic compound was checked, and of magnetic compounds only two oxides, whose O vacancies were 0.3 and 0.9 eV too high."}, "notes": ["Only the neutral defect was calculated, though in a crystal with a gap a charged one may cost less.", "The values leave out spin–orbit coupling.", "The remaining notes are on the crystal's structure and ground state.", "The gap in r²SCAN is typically 20 to 30% too narrow, by our tests."], "caution": "The crystal's structure or ground state is in some doubt; see the notes after the results.", "values": {"formation_energy_with_its_atom_put_in_its_element_eV": null, "element_as": null, "change_of_net_moment_muB": null}, "structure": {"cell": {"a": 12.497, "b": 7.227, "c": 12.294, "beta": 109.38}, "sites": [["Li", "4a", 0.0223, -0.0108, 0.001], ["Li", "4a", 0, 0.4906, 0.5], ["Li", "4a", 0.194, 0.0618, 0.2673], ["Li", "4a", 0.1922, 0.4533, 0.2646], ["Li", "4a", 0.2048, 0.3162, 0.0106], ["Li", "4a", 0.4194, 0.2504, 0.6729], ["P", "4a", 0.4572, 0.2546, 0.2397], ["S", "4a", 0.0841, 0.2554, 0.1168], ["S", "4a", 0.1314, 0.2433, 0.8025], ["S", "4a", 0.3973, 0.0197, 0.2933], ["S", "4a", 0.3981, 0.4864, 0.2972], ["S", "4a", 0.405, 0.2591, 0.063], ["I", "4a", 0.2015, 0.266, 0.4827]], "relaxed_in": "r²SCAN", "starting_structure": "a calculated one from the Materials Project"}, "ground_state": {"method": "r²SCAN", "program": "dft", "energy_above_hull_meV_per_atom": 0, "magnetic_order": "none"}, "notes_on_the_results": {"notes": ["Its energy isn't settled. Of the 56 atoms over 5.0 Å away, it moves 2 by more than the 0.5 Å that is allowed. The largest such move is Li's 1.25 Å, so the supercell may be too small for it, or the crystal unstable. In a supercell of 78 atoms that repeats every 12.3 Å, the calculation gave 3.93 eV for the vacancy, against black P (space group Cmce; measured enthalpies usually start from red P or else from white P, which lies higher). The cell's net moment changed by 1.00 μB. A lone vacancy's energy in this crystal may be very different, so nothing here counts as a value. A learned potential (PET-OMat) gave DFT its first guess. Ten further starting structures for DFT had a new bond or two between the vacancy's anions, or one anion moved into the empty site. Those gave no clearly lower form.", "The remaining notes are on the crystal's structure and ground state.", "The competing phase LiI in space group P6_3mc has its ions in tetrahedra, and isn't the usual form, which is rock salt.", "Learned potentials relaxed some other structures of this formula and put them higher, and DFT didn't calculate them, so one may still be lower."]}, "run_times": {"this_property": ["The learned potential PET-OMat, relaxations of a supercell with a vacancy (77 atoms, 1 defect position): 2.5 min on 16 vCPUs (AMD EPYC).", "r²SCAN relaxation in a fixed cell, 27 runs (5 k-points): from 31 s (77 atoms, 9 steps) to 75 s (77 atoms, 15 steps) on 16 vCPUs (AMD EPYC), summing to 22 min.", "r²SCAN single point, 31 runs: from 15 s (26 atoms, 54 k-points) to 2.6 min (77 atoms, 18 k-points, spin-polarised) on 16 vCPUs, summing to 18 min.", "r²SCAN single point (26 atoms, 15 k-points): 14 s on 4 vCPUs (AMD EPYC).", "Together these used 11 vCPU-hours.", "Its runs, timed or not, include those on the perfect crystal, but not any shared ones behind its element's energy."]}}